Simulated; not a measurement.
{"formula": "MoRhPd", "space_group": "I4mm", "property": "optical response and colour of a metal", "method": {"name": "r²SCAN", "program": "dft", "known_error": "In our tests on 21 metals, its reflectance near 633 nm missed the measured one by 4 percentage points in the median, but by 19 to 28 in copper, TiN and AuAl₂, and in an earlier test by 38 in VN."}, "notes": ["The spectrum is that of independent particles, without local fields or spin–orbit coupling. The free electrons' damping isn't calculated, but taken as 0.1 eV. The transitions between bands are smeared by 0.1 eV, and their lifetimes, which would smooth peaks and dips, are left out.", "A reflectance is a flat surface's at normal incidence, and the colour is that of its mirror reflection in daylight. They and ε are means over polarisations. The film is free-standing and has that mean ε, and the sunlight is AM1.5G. The sphere is far smaller than the wavelength, and a value for a range is a mean over photon energy.", "The lowest plasmon is taken as the first energy at which ε₁ rises through zero with an ε₂ under 2, or under 5 if that zero is sharp. The strongest peak of energy loss can lie far higher. Over 8 eV ε₁ often grazes zero, so the plasmon can be many eV wide, and another zero could have counted. Its energy hasn't been tested against measurement."], "values": {"unscreened_plasma_energy_of_free_electrons_eV": 6.46, "least_unscreened_plasma_energy_over_polarisations_eV": 4.61, "polarisation_of_plasmon_and_onset": "across c", "lowest_plasmon_eV": 9.96, "interband_onset_eV": null, "reflectance_percent": {"450 nm": 66, "550 nm": 66, "633 nm": 67, "650 nm": 69}, "permittivity_at_633_nm": {"ε1": -11, "ε2": 31}, "interband_ε2": {"0.5 eV": 106, "0.75 eV": 88, "1 eV": 72, "1.25 eV": 64, "1.5 eV": 43, "2 eV": 30, "3 eV": 21, "5 eV": 7.0}, "plasmonic_quality_−ε1/ε2_at_633_nm": 0.36, "colour_CIELAB": {"L*": 85, "a*": -1, "b*": 0, "C*": 1}, "sunlight_absorbed_by_an_opaque_piece_percent": 28, "daylight_through_a_10_nm_film_percent": 12, "width_of_hyperbolic_range_eV": 0.0, "absorption_of_a_small_sphere_in_water_um2_per_um3": {"400 to 700 nm": 9.0, "700 to 1350 nm": 2.4}, "mean_interband_ε2_from_800_to_2500_nm": 73}, "structure": {"cell": {"a": 2.742, "c": 11.681}, "sites": [["Mo", "2a", 0, 0, 0], ["Rh", "2a", 0, 0, 0.345], ["Pd", "2a", 0, 0, 0.669]], "relaxed_in": "r²SCAN", "starting_structure": "a calculated one from the Alexandria database"}, "ground_state": {"method": "r²SCAN", "program": "dft", "energy_above_hull_meV_per_atom": 63, "magnetic_order": "none"}, "notes_on_the_results": {"notes": ["The free electrons' plasma energy is 6.46 eV (7.2 across c and 4.6 along c). The plasmon is given for light polarised across c, where the crystal conducts best. With the transitions between bands, the lowest plasmon lies at 9.96 eV, where that polarisation's ε₁ rises through zero and ε₂, with the free electrons' part, is 1.9.", "For light polarised across c, the ε₂ of the transitions between bands is already over 1 at 0.3 eV, the lowest energy that is looked at, so no onset is given. A clear window, in which it stays under 1 just above the plasmon, is looked for only where the plasmon lies under 5 eV.", "At 633 nm, depending on the polarisation, it reflects 68% across c and 66% along c, a contrast of 2 points.", "The absorption of a small sphere of it in water has no strong, clear peak between 0.5 and 5 eV, but rises to 60 μm² per μm³ by 5 eV. The sphere's plasmon needs ε₁ near −3.5 and a small ε₂."]}, "run_times": {"this_property": ["r²SCAN single point with independent-particle optics (3 atoms, 1,600 k-points, 56 bands, k·p interpolation between the k-points): 43 s on 4 vCPUs (AMD EPYC)."]}}